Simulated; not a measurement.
{"formula": "La5MgRe3O16", "space_group": "P-1", "property": "magnetic ordering temperature, exchange couplings and magnons", "method": {"name": "r²SCAN fit to collinear orders' energies, with a classical Monte Carlo", "program": "The DFT code and UppASD 6.0.2", "known_error": "On insulators in our tests, it came within a quarter of the measured ordering temperature for 8 of 17, and was mostly too high."}, "notes": ["The couplings are from the energies of collinear orders, with the relaxed crystal held. 14 runs were made, in cells of up to 50 atoms. The k-meshes have 32 to 36 points.", "The magnons are from linear spin-wave theory without anisotropy.", "The Curie–Weiss temperature is much rougher than an ordering temperature, and can have the wrong sign where couplings compete.", "A coupling's neighbours are the number of such pairs that an atom of its first site has, on average.", "With the same couplings, quantum spins S would have mean-field and Curie–Weiss temperatures (S + 1)/S times as large as these classical ones.", "An element's sites are numbered as they come in the structure.", "The values leave out spin–orbit coupling.", "The remaining notes are on the crystal's structure and ground state.", "The magnetic orders were compared without spin–orbit coupling, which is strong on Re, and can change which is lowest.", "r²SCAN can choose the wrong magnetic order, or give one to a crystal that really has none."], "caution": "Some of these results are doubtful; see the notes after them.", "values": {"neel_temperature_K": 15, "mean_field_temperature_K": 30, "curie_weiss_temperature_K": -29, "model_keeps_the_order": true, "magnon_bandwidth_meV": 7.8, "fastest_magnon_speed_km_per_s": 4.9, "slowest_magnon_speed_km_per_s": 0.88, "mean_spins_with_what_they_induce_μB": {"Re1": 2.0}, "chief_couplings": [{"pair": "Re1–Re1", "distance_Å": 5.64, "neighbours": 4, "spins": "opposed", "J_meV": -1.89}, {"pair": "Re1–Re1", "distance_Å": 7.91, "neighbours": 2, "spins": "parallel", "J_meV": 0.04}, {"pair": "Re1–Re1", "distance_Å": 10.17, "neighbours": 2, "spins": "opposed", "J_meV": -0.02}]}, "measured": ["Measured: Curie-Weiss temperature -575 K (pillared perovskite)."], "structure": {"cell": {"a": 5.637, "b": 5.638, "c": 10.17, "alpha": 93.47, "beta": 93.28, "gamma": 90.87}, "sites": [["La", "1a", 0, 0, 0], ["La", "2i", 0.0325, 0.5066, 0.7036], ["La", "2i", 0.4857, 0.9738, 0.3036], ["Mg", "1h", 0.5, 0.5, 0.5], ["Re", "1b", 0, 0, 0.5], ["Re", "2i", 0.4447, 0.4439, 0.105], ["O", "2i", 0.0726, 0.0742, 0.6847], ["O", "2i", 0.1917, 0.28, 0.4639], ["O", "2i", 0.2249, 0.2207, 0.1749], ["O", "2i", 0.2289, 0.6956, 0.1341], ["O", "2i", 0.2961, 0.8002, 0.499], ["O", "2i", 0.2975, 0.7647, 0.8655], ["O", "2i", 0.3099, 0.3051, 0.935], ["O", "2i", 0.4581, 0.4577, 0.6987]], "relaxed_in": "r²SCAN", "starting_structure": "a measured one from the Crystallography Open Database"}, "ground_state": {"method": "r²SCAN", "program": "dft", "energy_above_hull_meV_per_atom": 9, "magnetic_order": "antiferromagnetic"}, "notes_on_the_results": {"notes": ["They are fitted to E = −Σ J e·e over pairs of unit vectors, so a positive J favours parallel spins. There are 4 couplings, out to 10.2 Å, which take in those of longer bonds. The fit has no separate term for one bond within that reach. The fit misses the energies by 0.02 meV per spin, where those energies span 7.6 meV per spin.", "All of one atom's couplings add up to: Re1 +7.68 meV. In such a sum each counts as positive where it favours this order. In the model, parallel spins lie 7.6 meV per spin above this order, with the structure held.", "In the model this order is stable against every small turn, so no spiral, canting or other order lies lower.", "In one direction its order has next to no stiffness, since its layers or chains are hardly coupled or since couplings cancel, and a lone layer or chain of such spins never quite orders. So the Monte Carlo's figure is only an estimate: the temperature at which the order spreads across the finite sample that was simulated, or across one of its layers. Whether and where the real crystal orders would depend on its anisotropy and on quantum fluctuations, which are left out.", "The remaining notes are on the crystal's structure and ground state.", "Without a U, the gap in r²SCAN of a compound with moments on an open d shell can be several times too narrow."]}, "run_times": {"this_property": ["r²SCAN single point, 14 runs (50 atoms, spin-polarised): from 33 s (32 k-points) to 68 s (36 k-points) on 16 vCPUs (AMD EPYC), summing to 12 min.", "UppASD, classical Heisenberg Monte Carlo temperature scan with the model's ground state and spin waves (2 spins and 8 couplings per cell, supercells of some thousands of spins): 21 s on 16 vCPUs (AMD EPYC).", "Together these used 3.2 vCPU-hours."]}}